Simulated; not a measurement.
{"formula": "MgCr2V2S8", "space_group": "Imm2", "property": "phonon spectrum", "method": {"name": "harmonic phonons by finite displacements in r²SCAN", "program": "The DFT code for the forces and phonopy 4.13 for the interpolation, with our own scripts for the force constants and sums", "known_error": "In our tests of r²SCAN on magnetic insulators, mostly with a U, the highest optical frequency at Γ, without any longitudinal shift, was typically 1% from the measured one and at worst 35% (17 crystals), and the entropy, which lacks the spins' part, up to 22% too low (4)."}, "notes": ["The force constants are from frozen waves at 5 distinct wavevectors, on a superlattice that is at least 13 Å across. The softest waves were calculated again with more k-points.", "The sums over the modes are given whether or not the crystal survives to each temperature, and leave out anharmonicity, thermal expansion and the spins' part.", "An instability between the calculated wavevectors could be missed, as could a weak one to a uniform strain.", "The Debye temperature is that of a Debye spectrum with the same mean frequency, and can lie far from the usual one, which rests on the sound waves.", "The dispersion's lines are in the reciprocal axes of the conventional cell, and run from Γ up to the wave that doubles the primitive cell. A point with * is interpolated, which is least sure for the lowest branches, and can make a real mode imaginary. Without the LO–TO splitting, its longitudinal modes may be too low at ζ = 0, and any interpolated point is less sure.", "Wavevectors q are in the reciprocal axes of the conventional cell.", "The remaining notes are on the crystal's structure and ground state.", "r²SCAN can choose the wrong magnetic order, or give one to a crystal that really has none."], "caution": "Some of these results are doubtful; see the notes after them.", "structure": {"cell": {"a": 6.93, "b": 7.131, "c": 9.887}, "sites": [["Mg", "2a", 0, 0, 0], ["Cr", "4d", 0, 0.2447, 0.3695], ["V", "4c", 0.217, 0, 0.6018], ["S", "4c", 0.2405, 0, 0.3719], ["S", "4c", 0.2734, 0, 0.853], ["S", "4d", 0, 0.2437, 0.6154], ["S", "4d", 0, 0.2818, 0.1286]], "relaxed_in": "r²SCAN", "starting_structure": "a calculated one from the Materials Project"}, "values": {"has_imaginary_modes": false, "highest_frequency_cm-1": 430, "optical_frequencies_at_gamma_cm-1": [91, 105, 107, 122, 125, 148, 154, 182, 188, 188, 209, 218, 222, 227, 229, 235, 243, 249, 259, 261, 273, 275, 278, 286, 289, 291, 298, 305, 356, 371, 384, 390, 392, 400, 404, 419], "frequencies_at_zone_boundary_cm-1": {"q = (0, 0, 1)": [36, 81, 87, 87, 96, 120, 131, 146, 150, 155, 188, 199, 200, 214, 218, 228, 232, 238, 244, 246, 248, 263, 268, 270, 272, 281, 283, 285, 293, 298, 314, 344, 349, 366, 385, 392, 406, 413, 425], "q = (0, 1/2, 1/2)": [50, 58, 78, 98, 112, 118, 122, 124, 152, 165, 172, 196, 205, 207, 217, 233, 234, 235, 242, 247, 253, 257, 266, 269, 273, 280, 284, 286, 291, 296, 306, 348, 355, 368, 380, 389, 397, 421, 430], "q = (1/2, 0, 1/2)": [60, 63, 89, 90, 109, 121, 138, 146, 147, 155, 186, 194, 199, 204, 219, 229, 229, 236, 238, 245, 248, 251, 267, 268, 274, 275, 279, 290, 293, 303, 313, 344, 358, 372, 389, 397, 403, 412, 415], "q = (1/2, 1/2, 0)": [67, 87, 93, 103, 116, 118, 134, 138, 147, 175, 180, 194, 195, 197, 220, 230, 232, 237, 241, 247, 253, 258, 267, 273, 273, 277, 281, 283, 293, 297, 309, 353, 353, 367, 379, 392, 396, 410, 428]}, "dispersion_cm-1": {"(ζ, 0, 0)": {"ζ = 0": [0, 0, 0, 91, 105, 107, 122, 125, 148, 154, 182, 188, 188, 209, 218, 222, 227, 229, 235, 243, 249, 259, 261, 273, 275, 278, 286, 289, 291, 298, 305, 356, 371, 384, 390, 392, 400, 404, 419], "ζ = 1/2*": [54, 58, 95, 102, 113, 117, 126, 134, 155, 163, 187, 193, 201, 207, 218, 225, 228, 235, 238, 245, 247, 248, 262, 271, 276, 280, 283, 286, 294, 302, 311, 343, 363, 374, 383, 397, 403, 412, 415], "ζ = 1": [36, 81, 87, 87, 96, 120, 131, 146, 150, 155, 188, 199, 200, 214, 218, 228, 232, 238, 244, 246, 248, 263, 268, 270, 272, 281, 283, 285, 293, 298, 314, 344, 349, 366, 385, 392, 406, 413, 425]}, "(0, ζ, 0)": {"ζ = 0": [0, 0, 0, 91, 105, 107, 122, 125, 148, 154, 182, 188, 188, 209, 218, 222, 227, 229, 235, 243, 249, 259, 261, 273, 275, 278, 286, 289, 291, 298, 305, 356, 371, 384, 390, 392, 400, 404, 419], "ζ = 1/2*": [51, 76, 76, 99, 101, 116, 127, 130, 138, 165, 184, 195, 200, 207, 216, 234, 236, 236, 240, 244, 249, 263, 264, 271, 273, 280, 284, 287, 288, 295, 308, 348, 354, 369, 380, 388, 398, 420, 430], "ζ = 1": [36, 81, 87, 87, 96, 120, 131, 146, 150, 155, 188, 199, 200, 214, 218, 228, 232, 238, 244, 246, 248, 263, 268, 270, 272, 281, 283, 285, 293, 298, 314, 344, 349, 366, 385, 392, 406, 413, 425]}, "(0, 0, ζ)": {"ζ = 0": [0, 0, 0, 91, 105, 107, 122, 125, 148, 154, 182, 188, 188, 209, 218, 222, 227, 229, 235, 243, 249, 259, 261, 273, 275, 278, 286, 289, 291, 298, 305, 356, 371, 384, 390, 392, 400, 404, 419], "ζ = 1/2*": [30, 56, 85, 86, 94, 110, 118, 137, 143, 160, 189, 189, 193, 213, 217, 227, 229, 232, 243, 246, 246, 259, 266, 273, 276, 276, 284, 286, 287, 305, 309, 351, 359, 372, 388, 393, 405, 415, 416], "ζ = 1": [36, 81, 87, 87, 96, 120, 131, 146, 150, 155, 188, 199, 200, 214, 218, 228, 232, 238, 244, 246, 248, 263, 268, 270, 272, 281, 283, 285, 293, 298, 314, 344, 349, 366, 385, 392, 406, 413, 425]}}, "density_of_states": {"bin_width_cm-1": 25, "percent_of_modes": [0, 1, 3, 5, 7, 6, 4, 7, 6, 14, 11, 12, 4, 2, 6, 7, 5, 1]}, "mean_frequency_cm-1": 242, "mean_frequency_by_element_cm-1": {"Mg": 279, "Cr": 209, "V": 200, "S": 256}, "debye_temperature_of_the_mean_frequency_K": 464, "widest_gap_cm-1": 23, "branch_groups": [{"branches": 31, "range_cm-1": [0, 314], "kinetic_energy_percent": {"S": 61, "Cr": 18, "V": 16}}, {"branches": 8, "range_cm-1": [337, 430], "kinetic_energy_percent": {"S": 65, "Mg": 15, "V": 13}}], "zero_point_energy_meV_per_atom": 45.0, "vibrational_free_energy_meV_per_atom": {"50 K": 45, "100 K": 43, "200 K": 30, "298 K": 8, "600 K": -99, "1000 K": -300}, "vibrational_entropy_J_per_K_mol_atoms": {"50 K": 1.7, "100 K": 6.6, "200 K": 17.1, "298 K": 25.4, "600 K": 41.7, "1000 K": 54.2}, "isochoric_heat_capacity_J_per_K_mol_atoms": {"50 K": 3.7, "100 K": 10.9, "200 K": 19.2, "298 K": 22.0, "600 K": 24.2, "1000 K": 24.7}, "isochoric_specific_heat_at_298_K_J_per_g_K": 0.587, "mean_on_site_force_constant_N_per_m": {"Mg": 129, "Cr": 159, "V": 156, "S": 139}, "rms_displacement_along_one_axis_at_298_K_Å": {"Mg": 0.1, "Cr": 0.093, "V": 0.106, "S": 0.095}, "rms_displacement_along_one_axis_at_0_K_Å": {"Mg": 0.056, "Cr": 0.045, "V": 0.049, "S": 0.051}, "rms_displacement_by_axis_at_298_K_Å": {"Mg": {"a": 0.103, "b": 0.097, "c": 0.098}, "Cr": {"a": 0.098, "b": 0.084, "c": 0.095}, "V": {"a": 0.09, "b": 0.105, "c": 0.121}, "S": {"a": 0.097, "b": 0.091, "c": 0.097}}}, "ground_state": {"method": "r²SCAN", "program": "dft", "energy_above_hull_meV_per_atom": 45, "magnetic_order": "ferromagnetic"}, "notes_on_the_results": {"notes": ["With so small a gap the electrons are smeared by 0.15 eV, as a metal's are, which can put some of them across it.", "The band gap in r²SCAN is too small for Born charges, so the LO–TO splitting is left out near Γ, and the top of each band of modes may be too low. So may the highest frequency, and any gap between the bands may be too wide or not be real.", "The zone's boundary is listed only where a wave doubles the cell. The softest mode there has 43% of its kinetic energy on V, 42% on S and 13% on Cr. V moves furthest.", "The forces are those of its calculated ferromagnetic order at 0 K.", "The remaining notes are on the crystal's structure and ground state.", "Calculated moments can open a gap as narrow as this crystal's in one that is really a metal, as r²SCAN's do in TaSe₂, though a real gap may also be wider."]}, "run_times": {"this_property": ["r²SCAN single point, 120 runs (spin-polarised): from 23 s (13 atoms, 6×6×6 k-mesh) to 3.9 min (26 atoms, 256 k-points) on 16 vCPUs, summing to 2.9 h.", "phonopy, phonon spectrum and thermal properties from given force constants (13 atoms): 2 s on 4 vCPUs (AMD EPYC).", "phonopy, phonon density of states from given force constants (13 atoms): 2 s on 4 vCPUs (AMD EPYC).", "phonopy, phonon dispersion from given force constants (13 atoms): 2 s on 4 vCPUs (AMD EPYC).", "Together these used 46 vCPU-hours."]}}